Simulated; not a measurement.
{"formula": "C7H10NO6P", "space_group": "P-1", "property": "Bader charges", "method": {"name": "r²SCAN+rVV10, with Bader's analysis of the density", "program": "our DFT code", "known_error": "In our tests on over 100 crystals, our DFT code's and VASP's mean charges of an element differed by 0.01 e in the median, and by about 0.3 e at most, in perchlorates, where our DFT code's match a calculation with all the electrons."}, "notes": ["Sites are numbered by element in the order of the structure's list, and are given only where an element's atoms differ by 0.05 e or more.", "A Bader charge is not an oxidation state: in a salt it's usually smaller, and in an alloy it also counts how the atoms share the space.", "Our own script averages the atoms' charges, and gives any maximum of the density on a bond between two like atoms of a non-metal or metalloid to those atoms.", "The remaining notes are on the crystal's structure and ground state.", "In a crystal of molecules, the gap in r²SCAN+rVV10 was typically 35 to 45% narrower than by G₀W₀ in our tests."], "values": {"mean_charges_e": {"C": 0.27, "H": 0.39, "P": 3.87, "O": -1.41, "N": -1.2}, "charges_of_unlike_sites_e": {"C1": 0.0, "C2": 0.0, "C3": 0.28, "C4": -0.01, "C5": -0.03, "C6": 1.67, "C7": -0.01, "H1": 0.09, "H2": 0.53, "H3": 0.66, "H4": 0.53, "H5": 0.1, "H6": 0.08, "H7": 0.51, "H8": 0.67, "H9": 0.07, "H10": 0.65, "O1": -1.54, "O2": -1.47, "O3": -1.54, "O4": -1.24, "O5": -1.21, "O6": -1.48}, "mean_basin_volumes_Å3": {"C": 10.1, "H": 3.6, "P": 2.8, "O": 16.5, "N": 12.0}}, "structure": {"cell": {"a": 4.806, "b": 9.8, "c": 10.181, "alpha": 106.78, "beta": 100.27, "gamma": 94.4}, "sites": [["C", "2i", 0.0339, 0.1833, 0.4488], ["C", "2i", 0.0908, 0.7426, 0.3232], ["C", "2i", 0.1206, 0.3769, 0.7168], ["C", "2i", 0.1308, 0.8387, 0.4586], ["C", "2i", 0.2399, 0.3033, 0.4896], ["C", "2i", 0.274, 0.7645, 0.2265], ["C", "2i", 0.2831, 0.4003, 0.6239], ["H", "2i", -0.0042, 0.8928, 0.6552], ["H", "2i", 0.0219, 0.5404, 0.8777], ["H", "2i", 0.1544, 0.0056, 0.91], ["H", "2i", 0.2061, 0.4239, 0.9339], ["H", "2i", 0.2936, 0.9312, 0.491], ["H", "2i", 0.3716, 0.3185, 0.4176], ["H", "2i", 0.3763, 0.543, 0.8763], ["H", "2i", 0.3315, 0.8135, 0.839], ["H", "2i", 0.4486, 0.4923, 0.6594], ["H", "2i", 0.4609, 0.1045, 0.8044], ["P", "2i", 0.2257, 0.2072, 0.0795], ["O", "2i", 0.0465, 0.8451, 0.8852], ["O", "2i", 0.2405, 0.1087, 0.9268], ["O", "2i", 0.262, 0.3623, 0.0818], ["O", "2i", 0.2871, 0.6719, 0.1188], ["O", "2i", 0.4278, 0.8936, 0.2681], ["O", "2i", 0.4776, 0.1813, 0.1873], ["N", "2i", 0.1845, 0.4771, 0.8581]], "relaxed_in": "r²SCAN+rVV10", "starting_structure": "a measured one from the Crystallography Open Database"}, "ground_state": {"method": "r²SCAN+rVV10", "program": "our DFT code", "energy_above_hull_meV_per_atom": 128, "magnetic_order": "none"}, "notes_on_the_results": {"notes": ["The remaining notes are on the crystal's structure and ground state.", "Its volume ends 5% smaller than in the measured structure from which it began. The calculation leaves out thermal and zero-point expansion."]}, "run_times": {"this_property": ["Our DFT code, r²SCAN+rVV10 single point with Bader charges (50 atoms, 96 k-points): 31 s on 16 vCPUs (AMD EPYC)."]}}